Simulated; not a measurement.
{"formula": "YRh3B2", "space_group": "P6/mmm", "property": "orbital make-up of the electronic states", "method": {"name": "r²SCAN, with Löwdin's projections of the states", "program": "our DFT code", "known_error": "In our tests on 61 crystals, our DFT code and VASP agreed within 0.05 eV on a centre and 1 point on a share nine times in ten, but another choice of orbitals often changes a share by 10 to 60% of itself, and typically moves a centre by 0.1 eV, or by 0.3 for an early metal's d and 0.7 for a metal's p."}, "notes": ["Our DFT code projects the states on free atoms' orbitals, made orthogonal by Löwdin's method, and our own script averages over energy, so counts and shares are approximate.", "A shell's centre is the mean energy of the middle 80% of its filled states, over all its element's atoms, and its marks are the means around their 10% and 90% points. Its count includes its share of the bonds, so a formally empty shell has one too.", "Energies are from the Fermi level, and states are counted down to −12 eV, or −17 for Y 4d and B 2p. A shell may have gaps between its marks, so its centre is a mean and needn't be a level. Weight in a distant band can pull a mark far out, and the centre too.", "Densities of states are of both spins, and are converged to about 5%, except beside narrow peaks and in dips. Those at the Fermi level are averaged over about 0.1 eV, so beside a steep edge they take in its tail.", "The rest of the states lies in shells that aren't named, such as most elements' outer s, or in no orbital, as between the atoms. Most metals' empty p shells aren't projected on, so their neighbours' counts and shares take in part of that weight.", "The d shell of Y is wide enough to take in part of the neighbours' states, so its weight in the filled states and at the Fermi level can be too high."], "structure": {"cell": {"a": 5.394, "c": 3.115}, "sites": [["Y", "1a", 0, 0, 0], ["Rh", "3g", 0.5, 0, 0.5], ["B", "2c", "1/3", "2/3", 0]], "relaxed_in": "r²SCAN", "starting_structure": "a calculated one from the Materials Project"}, "values": {"filled_shells": {"Y 4d": {"electrons_per_atom": 1.9, "centre_eV": -2.91, "lower_mark_eV": -6.7, "upper_mark_eV": -0.5}, "Rh 4d": {"electrons_per_atom": 8.2, "centre_eV": -3.32, "lower_mark_eV": -6.1, "upper_mark_eV": -1.3}, "B 2p": {"electrons_per_atom": 2.4, "centre_eV": -4.33, "lower_mark_eV": -6.5, "upper_mark_eV": -1.2}}, "states_at_the_fermi_level_per_eV_per_atom": 0.36, "mean_states_per_eV_per_atom_in_ranges_from_the_fermi_level": {"−1.5 to 0 eV": 0.5, "−0.3 to 0 eV": 0.41, "0 to 0.3 eV": 0.33, "0 to 1.5 eV": 0.38}, "shares_at_the_fermi_level_percent": {"Rh 4d": 54, "B 2p": 20, "Y 4d": 14, "the rest": 12}, "states_at_the_fermi_level_per_eV_per_atom_of_its_element": {"Y 4d": 0.3, "Rh 4d": 0.39, "B 2p": 0.21}}, "ground_state": {"method": "r²SCAN", "program": "our DFT code", "energy_above_hull_meV_per_atom": 2, "magnetic_order": "none"}, "notes_on_the_results": {"notes": ["Within 1.5 eV of the Fermi level the density of states, per eV and atom and averaged over about 0.1 eV, is highest (1.06) at the lower end of that range. Within 1.5 eV of the Fermi level it is lowest (0.27) at +0.40 eV."]}, "run_times": {"this_property": ["Our DFT code, r²SCAN single point with density of states (6 atoms, 704 k-points, 4,116-point k-mesh for the density of states): 25 s on 4 vCPUs (Intel Xeon)."]}}